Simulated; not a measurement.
{"formula": "LuTaO4", "space_group": "C2/c", "property": "Bader charges", "method": {"name": "r²SCAN, with Bader's analysis of the density", "program": "our DFT code", "known_error": "In our tests on over 100 crystals, our DFT code's and VASP's mean charges of an element differed by 0.01 e in the median, and by about 0.3 e at most, in perchlorates, where our DFT code's match a calculation with all the electrons."}, "notes": ["Sites are numbered by element in the order of the structure's list, and are given only where an element's atoms differ by 0.05 e or more.", "A Bader charge is not an oxidation state: in a salt it's usually smaller, and in an alloy it also counts how the atoms share the space.", "Our own script averages the atoms' charges, and gives any maximum of the density on a bond between two like atoms of a non-metal or metalloid to those atoms.", "The values leave out spin–orbit coupling.", "The remaining notes are on the crystal's structure and ground state.", "In a wide-gap oxide of Ti, V, Nb, Ta, Mo or W, the gap in r²SCAN is typically 0 to 15% below the measured edge of absorption, by our tests."], "structure": {"cell": {"a": 6.919, "b": 10.831, "c": 5.025, "beta": 131.05}, "sites": [["Lu", "4e", 0, 0.1314, 0.25], ["Ta", "4e", 0, 0.6033, 0.25], ["O", "8f", 0.1612, 0.2888, 0.6608], ["O", "8f", 0.246, 0.4684, 0.2173]], "relaxed_in": "r²SCAN", "starting_structure": "a calculated one from the Materials Project"}, "values": {"mean_charges_e": {"Lu": 2.28, "Ta": 2.96, "O": -1.31}, "charges_of_unlike_sites_e": {"O1": -1.28, "O2": -1.34}, "mean_basin_volumes_Å3": {"Lu": 11.3, "Ta": 9.5, "O": 12.6}}, "ground_state": {"method": "r²SCAN", "program": "our DFT code", "energy_above_hull_meV_per_atom": 0, "magnetic_order": "none"}, "run_times": {"this_property": ["Our DFT code, r²SCAN single point with Bader charges (12 atoms, 288 k-points): 36 s on 4 vCPUs (AMD EPYC)."]}}